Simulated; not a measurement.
{"formula": "CrZn2", "space_group": "C2/m", "property": "magnetic ground state among collinear orders", "method": {"name": "r²SCAN", "program": "dft", "known_error": "On metals of V to Ni other than oxides and halides in our tests, it told rightly whether a magnet has a net moment or is an antiferromagnet in 82 of 96, made strong magnets' net moments 14% too large on average, and gave moments to 13 of 22 that have no magnetic order. Its competing phases and elements may have used any of our builds. Put on one zero, their energies agreed within 0.13 meV per atom in nine of ten, but about one magnetic run in fifty ended in another state."}, "notes": ["The moments are spins alone, and a site's is that within a sphere whose radius is about 0.4 of its atom's shortest bond.", "A label such as Zn2 counts that element's sites, in the structure's order.", "r²SCAN puts the magnetic metals Cr, Fe and Co too low in energy beside many of their compounds, so one that has been made can seem unstable, most of all where that element is among its competing phases.", "Plain r²SCAN's moments in the antiferromagnetic metals that we tested were about right where the measured ones are large, but 1 to 2 μB too high where those are about 2 μB or less. Plain r²SCAN also gives moments, small or large, to many metals that have no magnetic order.", "r²SCAN's large moments on Cr made several metals' volumes over 5% too large in our tests."], "caution": "Some of these results are doubtful; see the notes after them.", "values": {"magnetic_order": "antiferromagnetic", "kind_of_order_is_decided_in_this_method": true, "net_moment_μB_per_formula_unit": 0.0, "site_moments_μB": {"Cr": [3.33, -3.33], "Zn2": [0.03, -0.03]}, "list_of_orders": [{"order": "the ground state's order (spins opposed in all of the Cr–Cr pairs at 2.64 Å, all at 3.82 Å and none at 4.04 Å)", "energy_meV_per_magnetic_atom": -404}, {"order": "spins opposed in all of the Cr–Cr pairs at 2.64 Å, all at 3.82 Å and all at 4.04 Å", "energy_meV_per_magnetic_atom": -303}, {"order": "spins opposed in all of the Cr–Cr pairs at 2.64 Å, none at 3.82 Å and all at 4.04 Å", "energy_meV_per_magnetic_atom": -272}, {"order": "spins opposed in all of the Cr–Cr pairs at 2.64 Å, none at 3.82 Å and none at 4.04 Å", "energy_meV_per_magnetic_atom": -185}, {"order": "parallel spins", "energy_meV_per_magnetic_atom": 0}]}, "structure": {"cell": {"a": 8.706, "b": 3.748, "c": 5.481, "beta": 107.26}, "sites": [["Cr", "4i", 0.3306, 0, 0.1554], ["Zn", "2a", 0, 0, 0], ["Zn", "2c", 0, 0, 0.5], ["Zn", "4i", 0.3353, 0, 0.6632]], "relaxed_in": "r²SCAN", "starting_structure": "a calculated one from the Alexandria database"}, "ground_state": {"method": "r²SCAN", "program": "dft", "energy_above_hull_meV_per_atom": 101}, "notes_on_the_results": {"notes": ["By their coarse meshes of k-points, the list's energies can be several meV off.", "The crystal lies 101 meV per atom above another structure of this formula, one built by analogy with a form of CrBe₂, in space group P6_3/mmc.", "Spins are opposed in all of the Cr–Cr pairs at 2.64 Å and in none at 3.75 Å. The spins form (001) layers 1.6 to 3.6 Å apart, two up and two down.", "This is the lowest state found from 24 collinear starts. The list's distances and energies, per Cr, are from rougher runs with fewer k-points, on one structure close to the final one. With the two compared states relaxed and with the full k-points, this state lies 280 meV per Cr below parallel spins. The list leaves out further states, from +16.8 up."]}}